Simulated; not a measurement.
{"formula": "Sn2TeSe6", "space_group": "C2/m", "property": "point defect", "of": {"defect": "Te on Sn's site"}, "method": {"name": "HSE06 supercell at one k-point, with the atoms held where r²SCAN+rVV10 left them after a search in PBEsol, and corrected for its size", "program": "VASP 6.6.1, with our DFT code for the band gap and the permittivities, and pydefect 0.10.1 for the correction"}, "notes": ["Charges from +2 to 0 were calculated, in a supercell of 54 atoms whose images lie 11.6 Å apart. There, at one mean-value k-point, away from Γ, VASP relaxed ten defect structures with PBEsol, and then, with r²SCAN+rVV10, the best at each charge that the defect held. A relaxation stops, often at its first step in the second functional, once it is predicted to gain under 4 meV more in the first or 8 meV in the second, and that gain is counted. One that runs out of steps may have up to 50 meV left. The size correction (after Kumagai and Oba) uses a static permittivity of 9 to 66 by axis.", "VASP then ran HSE06 on one of the defect's structures and on the perfect cell, with the atoms held. Those are the states that were stable in r²SCAN or might become so, and the hybrid hasn't tested any other charge. The valence-band top is the perfect cell's highest level, moved by r²SCAN's step from its k-point to the true top, and the gap of 0.6 eV is HSE06's by our DFT code. These values leave out spin–orbit coupling, which hardly changes the ground state's gap.", "Only the nearest neighbours are listed, so longer bonds may be left out."], "caution": "Some of these results are doubtful; see the notes after them.", "values": {"host_band_gap_eV": 0.59, "stable_charges": [0], "further_charges_may_be_stable": true, "transition_levels": []}, "structure": {"cell": {"a": 16.674, "b": 3.864, "c": 7.734, "beta": 103.06}, "sites": [["Sn", "4i", 0.3327, 0, 0.6649], ["Te", "2a", 0, 0, 0], ["Se", "4i", 0.1725, 0, 0.0898], ["Se", "4i", 0.166, 0, 0.5824], ["Se", "4i", 0.5002, 0, 0.7376]], "relaxed_in": "r²SCAN+rVV10", "starting_structure": "a calculated one from the Alexandria database"}, "ground_state": {"method": "r²SCAN+rVV10", "program": "our DFT code", "energy_above_hull_meV_per_atom": 8, "magnetic_order": "none"}, "notes_on_the_results": {"notes": ["The defect is neutral at every Fermi level, with no level found in the gap. No positive state was found to be stable in the gap. No negative state was found to be stable in the gap.", "Counting from the valence-band top, the study from r²SCAN+rVV10's energies, in the same gap, has no level in the gap.", "At a charge of 0, it has 6 Se at 2.77 to 2.83 Å, where Sn had 6 Se at 2.72 Å.", "No run was made at a negative charge, since the search stops where PBEsol shows no level of the defect's own for more electrons, so such a state isn't ruled out.", "The remaining notes are on the crystal's structure and ground state.", "In r²SCAN+rVV10, a gap as narrow as this crystal's is often half the real one, or less."], "on_the_method": {"known_error": "This sort of defect wasn't checked systematically, but donors' levels deeper than 0.1 eV were 0.3 eV from measured ones on average, and anion vacancies' 0.5 eV."}}, "run_times": {"this_property": ["Our DFT code, r²SCAN single point, 2 runs (9 atoms): 8 s (36 k-points) and 15 s (160 k-points) on 4 vCPUs (AMD EPYC).", "Our DFT code, r²SCAN single point with band energies (9 atoms, 96 k-points, bands at 170 k-points): 19 s on 16 vCPUs (AMD EPYC).", "Our DFT code, r²SCAN single point with band energies (9 atoms, 96 k-points, bands at 53 k-points): 19 s on 4 vCPUs (AMD EPYC).", "Our DFT code, HSE06 single point with band energies (9 atoms, 80 k-points, bands at 6 k-points): 4.0 min on 16 vCPUs (Intel Xeon).", "Our DFT code, r²SCAN single point with band energies (9 atoms, 96 k-points, bands at 4 k-points): 20 s on 4 vCPUs (Intel Xeon).", "Our DFT code, r²SCAN DFPT Γ-point phonons, permittivity and Born charges with their ground state (9 atoms, 96 k-points, 288-point k-mesh for the density and further k-points of its own for the field's response): 4.3 min on 16 vCPUs (Intel Xeon).", "pydefect, finite-size charge corrections, 5 runs: 2 s each on 4 vCPUs (AMD EPYC), summing to 10 s.", "Its runs, timed or not, include those on the perfect crystal, and the semilocal search for the defect's structures."]}}